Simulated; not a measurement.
{"formula": "Rb2(N3)Br", "space_group": "P4/mbm", "property": "orbital make-up of the electronic states", "method": {"name": "r²SCAN+rVV10, with Löwdin's projections of the states", "program": "our DFT code", "known_error": "In our tests on 61 crystals, our DFT code and VASP agreed within 0.05 eV on a centre and 1 point on a share nine times in ten, but another choice of orbitals often changes a share by 10 to 60% of itself, and typically moves a centre by 0.1 eV, or by 0.3 for an early metal's d and 0.7 for a metal's p."}, "notes": ["Our DFT code projects the states on free atoms' orbitals, made orthogonal by Löwdin's method, and our own script averages over energy, so counts and shares are approximate.", "A shell's centre is the mean energy of the middle 80% of its filled states, over all its element's atoms, and its marks are the means around their 10% and 90% points. Its count includes its share of the bonds, so a formally empty shell has one too.", "What a shell has below the lowest energy that is counted, as in the 2s bands of N, O and F, is left out, so its count can be short.", "Energies are from the valence-band top, and states are counted down to −12 eV, or −17 for Rb 4p. A shell may have gaps between its marks, so its centre is a mean and needn't be a level. Weight in a distant band can pull a mark far out, and the centre too.", "The shares of the highest filled and the lowest empty state are means over any states that are degenerate with them. Those within 0.3 eV can differ, since a flatter band nearby can outweigh that state.", "These states are calculated without spin–orbit coupling, which would split Br 4p and Rb 4p.", "The remaining notes are on the crystal's structure and ground state.", "r²SCAN makes azides too stable beside N₂. So an azide can seem stable though the real one would release energy by giving off N₂.", "The gap in r²SCAN+rVV10 is typically 20 to 30% too narrow, by our tests."], "caution": "Some of these results are doubtful; see the notes after them.", "values": {"filled_shells": {"Rb 4p": {"electrons_per_atom": 6.0, "centre_eV": -9.83, "lower_mark_eV": -10.1, "upper_mark_eV": -9.6}, "N 2p": {"electrons_per_atom": 3.3, "centre_eV": -4.08, "lower_mark_eV": -6.9, "upper_mark_eV": -0.4}, "Br 4p": {"electrons_per_atom": 5.8, "centre_eV": -1.49, "lower_mark_eV": -1.9, "upper_mark_eV": -1.1}}, "shares_within_0.3_eV_of_the_valence_band_top_percent": {"N 2p": 98, "the rest": 2}, "shares_within_0.3_eV_of_the_conduction_band_bottom_percent": {"N 2p": 24, "Br 4p": 1, "the rest": 75}, "shares_of_the_highest_filled_state_percent": {"N 2p": 99, "the rest": 1}, "shares_of_the_lowest_empty_state_percent": {"N 2p": 30, "the rest": 70}}, "structure": {"cell": {"a": 6.024, "c": 7.658}, "sites": [["Rb", "4e", 0, 0, 0.2481], ["N", "2c", 0, 0.5, 0.5], ["N", "4h", 0.138, 0.638, 0.5], ["Br", "2d", 0, 0.5, 0]], "relaxed_in": "r²SCAN+rVV10", "starting_structure": "a calculated one, made by putting other elements into a structure from the Materials Project or the Crystallography Open Database and relaxing it with the learned potential PET-OMat"}, "ground_state": {"method": "r²SCAN+rVV10", "program": "our DFT code", "energy_above_hull_meV_per_atom": 0, "magnetic_order": "none"}, "notes_on_the_results": {"notes": ["The highest energy at which Rb 4p holds most of the states is −9.48 eV, and the next band begins 2.55 eV above that.", "The rest of the states lies in shells that aren't named, such as most elements' outer s, or in no orbital, as between the atoms. At the conduction-band bottom it is so large that the named shells are a poor description. Most metals' empty p shells aren't projected on, so their neighbours' counts and shares take in part of that weight."]}, "run_times": {"this_property": ["Our DFT code, r²SCAN+rVV10 single point with density of states (12 atoms, 4×4×4 k-mesh, 648-point k-mesh for the density of states): 15 s on 16 vCPUs (Intel Xeon)."]}}